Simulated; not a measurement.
{"formula": "Ba2Ni3F10", "space_group": "C2/m", "property": "relaxed structure and formation energy", "method": {"name": "r²SCAN+U (U = 2.4 eV on Ni)", "program": "dft", "known_error": "On oxides and halides with a U in our tests, it missed measured formation enthalpies by 0.03 eV per atom and volumes by 1% on average. Its competing phases and elements may have used one too. Put on one zero, their energies agreed within 0.13 meV per atom in nine of ten, but about one magnetic run in fifty ended in another state."}, "notes": ["A learned potential took the relaxation's first steps, and DFT finished it. No distortion of lower symmetry was looked for, except any that an order of spins or orbitals brings, so the crystal may be unstable against one.", "The hull is built from a list of measured and predicted phases of these elements, in the same method. Most of those were relaxed by a learned potential and then loosely by DFT, which in a few left the potential's cell as it was.", "The energies of the metals with a U, and of O₂, F₂ and Cl₂, each have a shift that is fitted to measured formation enthalpies.", "In our tests on fluorides of Cr and Co, the method favoured the metal's higher valence by about 0.2 eV per metal atom, which bears on the energy above the hull.", "A label such as Ba1 counts that element's sites, in the structure's order.", "The formation energy is relative to bcc Ba, Ni's fitted energy and F₂'s fitted energy.", "Our list of phases has no other structure of this formula, so none was compared.", "Its gap is called direct or indirect in the zone of the magnetic cell, which is twice as large as the crystal's primitive cell and folds its bands.", "In our tests on five chlorides and bromides, the gap in r²SCAN with a U was up to 1.5 eV too narrow. We have tested no fluoride, whose gap may be several eV too narrow.", "r²SCAN+U can choose the wrong magnetic order, or give one to a crystal that really has none."], "values": {"formation_energy_eV_per_atom": -3.09, "energy_above_hull_meV_per_atom": 0, "band_gap_eV": 4.97, "gap_is_direct": false, "least_direct_gap_eV": 5.02, "density_g_per_cm3": 5.31, "volume_Å3_per_atom": 13.36, "magnetic_order": "antiferromagnetic", "kind_of_order_is_decided_in_this_method": true, "net_moment_μB_per_formula_unit": 0.0, "dimensions_of_bonding": 3, "is_polar": false, "nearest_neighbours_Å": {"Ni–F": 1.96, "Ba–F": 2.61}, "neighbours": {"Ba1 and Ba2": "12 F at 2.61 to 3.11 Å [more F from 3.49 Å]", "Ni1, Ni2 and Ni3": "6 F at 1.96 to 2.07 Å [NiF₆ octahedron, angles 82 to 102°]", "F1": "2 Ni at 2.05 Å (180° apart) and 4 Ba (2 at 3.04 and 2 at 3.11 Å)", "F2": "2 Ni at 2.03 Å (97° apart) and 2 Ba at 2.72 Å", "F3": "2 Ni at 1.99 Å (95° apart) and 1 Ba at 2.81 Å", "F4": "1 Ni at 1.96 Å and 4 Ba (1 at 2.77, 1 at 2.93 and 2 at 3.01 Å)", "F5": "2 Ni at 2.00 and 2.07 Å (173° apart) and 3 Ba (1 at 2.96 and 2 at 2.99 Å)", "F6": "3 Ni (1 at 2.01 and 2 at 2.02 Å)", "F7": "2 Ni at 1.99 and 2.00 Å (127° apart) and 2 Ba at 2.77 and 2.82 Å", "F8": "1 Ni at 1.96 Å and 3 Ba (1 at 2.61, 1 at 2.73 and 1 at 2.79 Å)"}, "shortest_distances_of_other_pairs_Å": {"Ni–Ni": 2.93, "Ba–Ni": 3.53}, "lowest_mixture_of_other_formulas": [{"formula": "Ba6Ni7F26", "space_group": "Immm", "share_of_atoms": 0.743, "formation_energy_eV_per_atom": -3.204, "structure_is_by_analogy": true}, {"formula": "Ba2Ni7F18", "space_group": "P-1", "share_of_atoms": 0.257, "formation_energy_eV_per_atom": -2.748, "structure_is_from": "the Materials Project"}], "energy_above_that_mixture_meV_per_atom": -4}, "measured": ["Measured at an unlisted temperature: a = 18.542 Å, b = 5.958 Å, c = 7.821 Å and β = 111.92° (Leblanc et al., Journal of Solid State Chemistry, 1980; COD 1000168). The relaxed volume is the same. In the measured cell, the relaxed fractional coordinates put every atom within 0.03 Å of its measured place.", "Measured: volume 13.36 Å³/atom (diffraction)."], "structure": {"cell": {"a": 18.574, "b": 5.948, "c": 7.811, "beta": 111.76}, "sites": [["Ba", "4i", 0.1146, 0, 0.7213], ["Ba", "4i", 0.2181, 0, 0.3145], ["Ni", "4g", 0, 0.2465, 0], ["Ni", "4i", 0.3225, 0, 0.9811], ["Ni", "4i", 0.4258, 0, 0.5398], ["F", "4e", 0.25, 0.25, 0], ["F", "4h", 0, 0.2729, 0.5], ["F", "4i", 0.0171, 0, 0.1839], ["F", "4i", 0.2631, 0, 0.7155], ["F", "4i", 0.3669, 0, 0.2565], ["F", "4i", 0.4798, 0, 0.8155], ["F", "8j", 0.1119, 0.2408, 0.0293], ["F", "8j", 0.1492, 0.2609, 0.4741]], "relaxed_in": "r²SCAN+U (U = 2.4 eV on Ni)", "before_relaxation": {"source": "a measured one from the Crystallography Open Database", "space_group": "C2/m", "cell": {"a": 18.542, "b": 5.958, "c": 7.821, "beta": 111.92}, "sites": [["Ba", "4i", 0.114, 0, 0.7206], ["Ba", "4i", 0.2165, 0, 0.3141], ["Ni", "4g", 0, 0.2473, 0], ["Ni", "4i", 0.3221, 0, 0.9829], ["Ni", "4i", 0.4252, 0, 0.5397], ["F", "4e", 0.25, 0.25, 0], ["F", "4h", 0, 0.277, 0.5], ["F", "4i", 0.0185, 0, 0.1829], ["F", "4i", 0.2633, 0, 0.7177], ["F", "4i", 0.3667, 0, 0.2549], ["F", "4i", 0.4783, 0, 0.8157], ["F", "8j", 0.1114, 0.2421, 0.0263], ["F", "8j", 0.1495, 0.2621, 0.4743]]}}, "notes_on_the_results": {"notes": ["Through its 12 F, Ba1 shares faces with 4 Ba and 5 Ni, edges with 1 Ba and 2 Ni, and corners with 4 Ba and 2 Ni. Through its 12 F, Ba2 shares faces with 6 Ba and 4 Ni, and corners with 4 Ba and 5 Ni. Through its 6 F, Ni1 shares edges with 2 Ba and 2 Ni, and corners with 2 Ba and 4 Ni (Ni–F–Ni 127 to 131°). Through its 6 F, Ni2 shares faces with 6 Ba, and corners with 1 Ba and 5 Ni (Ni–F–Ni 127 to 180°). Through its 6 F, Ni3 shares faces with 3 Ba, an edge with 1 Ni, and corners with 4 Ba and 3 Ni (Ni–F–Ni 131 to 173°).", "The relaxed crystal is itself among the listed phases, one from the Materials Project, and the Materials Project or the COD lists a sample in its space group.", "Occupations of the d shells' natural orbitals, out of 1 for each spin, with U = 2.4 eV on Ni: Ni1, majority 1.00 × 5 and minority 1.00 × 3, 0.11, 0.10; Ni2, majority 1.00 × 5 and minority 1.00 × 3, 0.12, 0.10; Ni3, majority 1.00 × 5 and minority 1.00 × 3, 0.11, 0.10."]}, "run_times": {"relaxation_and_ground_state": ["The learned potential PET-OMat, first guess at the structure, which DFT may not use (30 atoms): 13 s on 4 vCPUs (AMD EPYC).", "r²SCAN+U single point, 39 runs (spin-polarised): from 10 s (30 atoms, 24 k-points, light settings) to 1.7 min (30 atoms, 128 k-points) on 16 vCPUs, summing to 14 min.", "r²SCAN+U single point, 12 runs (30 atoms, light settings): from 16 s (20 k-points, spin-polarised) to 36 s (16 k-points, spin-polarised) on 4 vCPUs (AMD EPYC), summing to 5.1 min.", "r²SCAN+U relaxation (30 atoms, 24 k-points, spin-polarised, 5 steps): 17 s on 16 vCPUs (AMD EPYC).", "r²SCAN+U single point with band energies, 3 runs (60 atoms, 64 k-points, spin-polarised): from 69 s (bands at 15 k-points) to 1.9 min (bands at 38 k-points) on 16 vCPUs (AMD EPYC), summing to 4.4 min.", "Together these used 5.2 vCPU-hours."]}}